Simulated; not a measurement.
{"formula": "Y4CoRh3", "space_group": "P4/mmm", "property": "magnetocrystalline anisotropy and orbital moments", "method": {"name": "r²SCAN with spin–orbit coupling, in the projected form, by second variation, summed by tetrahedra", "program": "dft", "known_error": "On 20 ferromagnetic metals in our tests, given their measured structures and orders, it had the measured easy direction for 16 and the anisotropy constant within a factor of two for 10, but another order can reverse its sign. r²SCAN has no unique form for spins that can tilt. On 60 random magnets with small cells, in the DFT code but with smearing, older PAW data and coarser k-meshes, the spin–orbit part in its multicollinear form, which we trust less, differed from the projected form's by a median of 21%, and had the other sign for 6. In the projected form, second variation came within 10% of self-consistent runs for 56 of the 58 of those that had both."}, "notes": ["The anisotropy is for 0 K, and includes the dipolar energy. We haven't tested the orbital moments against measurements.", "An element's sites are numbered as they come in the structure.", "The remaining notes are on the crystal's structure and ground state.", "r²SCAN puts the magnetic metals Cr, Fe and Co too low in energy beside many of their compounds, so one that has been made can seem unstable, most of all where that element is among its competing phases.", "r²SCAN can give a metal moments that are too large, or that the real one lacks, and can choose the wrong order."], "values": {"anisotropy_constant_MJ_per_m3": -0.068, "anisotropy_energy_meV_per_magnetic_atom": -0.067, "easy_plane_at_right_angles_to": "c", "direction_is_clear_of_the_k_point_error": true, "orbital_moments_μB": {"spins along c": {"Y1": -0.008, "Co": 0.054, "Rh1": 0.006, "Rh2": 0.014}, "spins along a": {"Y1": -0.006, "Co": 0.057, "Rh1": 0.011, "Rh2": 0.0}}}, "structure": {"cell": {"a": 3.409, "c": 13.671}, "sites": [["Y", "2g", 0, 0, 0.1236], ["Y", "2g", 0, 0, 0.3742], ["Co", "1c", 0.5, 0.5, 0], ["Rh", "1d", 0.5, 0.5, 0.5], ["Rh", "2h", 0.5, 0.5, 0.25]], "relaxed_in": "r²SCAN", "starting_structure": "a calculated one from the Alexandria database"}, "ground_state": {"method": "r²SCAN", "program": "dft", "energy_above_hull_meV_per_atom": 22, "magnetic_order": "ferromagnetic"}, "notes_on_the_results": {"notes": ["Spin–orbit coupling is added to the collinear state by second variation. In r²SCAN the spin moments within atomic spheres are Y1 −0.15, Co 1.49, Rh1 0.12, Rh2 −0.05 μB.", "The spins lie in the plane at right angles to c. Along c they cost 0.067 meV per magnetic atom more, so K = −0.068 MJ/m³, to within about 0.012 from the k-points and how they are summed.", "In meV per magnetic atom, the energy along a less that along c is made of −0.063 from spin–orbit coupling in second variation with smearing, +0.001 from removing the smearing and −0.005 from the dipolar fields between the atoms (without a sample's shape). Half the change in each element's spin–orbit energy is Y +0.015, Co −0.054, Rh −0.026. That splits what two elements cause together equally between them, and would add up to the first part if second order were exact.", "Orbital moments are means over a site's atoms, projected on orthogonalised (Löwdin) atomic orbitals, in second variation, and positive where parallel to the atom's spin.", "The dipolar part is summed over the spin density of the run without spin–orbit coupling. It leaves out each atom's field on itself, taking an atom to be all the points that lie nearest to it. With touching spheres as the atoms, it would be −0.003 meV per magnetic atom, in place of −0.005.", "In its projected form, r²SCAN sees the spin density only along the direction that is being tested, so a tilt of the spins away from that direction has no exchange field.", "The finest k-mesh has 2,904 points. The directions' energies are summed on it by tetrahedra, which have no smearing but converge more slowly with the k-mesh. The density, the spin and orbital moments and the elements' shares have a Gaussian smearing of 0.1 eV. The PAW data and the cutoff, of 561 eV, are the defaults of the DFT code."]}, "run_times": {"this_property": ["r²SCAN single point (8 atoms, 363 k-points, spin-polarised): 71 s on 4 vCPUs (Intel Xeon).", "NumPy and SciPy, dipolar sum over the spin density: 10 s on 4 vCPUs (Intel Xeon).", "r²SCAN single point with force-theorem magnetic anisotropy, continued from the converged state (8 atoms, 363 k-points, 2,904-point k-mesh for the non-self-consistent bands, spin-polarised): 9.7 min on 4 vCPUs (Intel Xeon).", "Together these used 44 vCPU-minutes."]}}